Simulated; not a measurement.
{"formula": "USnTe", "space_group": "P4/nmm", "property": "plasma frequency and Fermi velocity", "method": {"name": "r²SCAN+rVV10", "program": "The DFT code and BoltzTraP2 26.3.1", "known_error": "In our tests on 28 metals, its plasma frequencies missed the measured ones by 13% in the median and were mostly too high, most of all in the magnets Fe and FeSn, at 1.7 and 2.6 times the measured."}, "notes": ["BoltzTraP2 interpolated the bands from 408 irreducible k-points. The sums over the Fermi surface are at 300 K, without spin–orbit coupling. The plasma frequency is Drude's, unscreened. All electrons are taken to have one mean free path λ, which isn't calculated. Correlations that make electrons heavier are left out.", "In reality an actinide's 5f bands are much changed by spin–orbit coupling and by correlation, which are left out, so these figures are only a rough guide wherever those bands reach the Fermi level.", "These are the figures of the magnetic order that is given, and can change much with that order.", "The remaining notes are on the crystal's structure and ground state.", "A partly filled 5f shell has several states in r²SCAN, and a calculation can end in one that is up to 0.1 eV per atom above the lowest, with another gap and another ranking of the magnetic orders. In our tests, r²SCAN's volumes for metals with moments on uranium ran from 4% too small to 7% too large.", "DFT can miss strong correlation in the 5f bands of uranium, so the real states at the Fermi level may be quite different.", "r²SCAN+rVV10 can give a metal moments that are too large, or that the real one lacks, and can choose the wrong order."], "caution": "The crystal's structure or ground state is in some doubt; see the notes after the results.", "values": {"plasma_frequency_eV": 2.18, "rms_fermi_velocity_1e5_m_per_s": 2.28, "resistivity_times_mean_free_path_1e-16_ohm_m2": 28.1, "lowest_plasma_frequency_eV": 1.02, "highest_plasma_frequency_eV": 2.57, "resistivity_times_mean_free_path_along_best_axis_1e-16_ohm_m2": 19.9, "resistivity_times_mean_free_path_along_worst_axis_1e-16_ohm_m2": 160}, "structure": {"origin_choice": 2, "cell": {"a": 4.267, "c": 9.326}, "sites": [["U", "2c", 0.25, 0.25, 0.2755], ["Sn", "2a", 0.75, 0.25, 0], ["Te", "2c", 0.25, 0.25, 0.6284]], "relaxed_in": "r²SCAN+rVV10", "starting_structure": "a measured one from the Crystallography Open Database"}, "ground_state": {"method": "r²SCAN+rVV10", "program": "dft", "energy_above_hull_meV_per_atom": 0, "magnetic_order": "antiferromagnetic"}, "notes_on_the_results": {"notes": ["The plasma frequency is 2.57 eV in the ab plane and 1.02 along c, with a root mean square of 2.18. On their own k-mesh, these sums have 0.99 states per eV and atom at the Fermi level.", "The resistivity times λ is 19.9 × 10⁻¹⁶ Ω m² in the ab plane and 160 along c, with a harmonic mean of 28.1.", "The remaining notes are on the crystal's structure and ground state.", "The ground state's moments on uranium are the spins alone, without the orbital moments that spin–orbit coupling brings. The real moments on uranium, and their order, may be quite different, and in many such metals they vanish."]}, "run_times": {"this_property": ["r²SCAN+rVV10 single point with band energies, 7 runs (12 atoms, 256 k-points, spin-polarised): from 49 s (bands at 40 k-points) to 1.9 min (bands at 408 k-points) on 16 vCPUs (AMD EPYC), summing to 9.8 min.", "BoltzTraP2, band interpolation and Boltzmann transport, 4 runs (12 atoms, 22 bands): from 9 s (40 irreducible k-points) to 12 s (180 irreducible k-points) on 4 vCPUs (AMD EPYC), summing to 42 s.", "Together these used 2.7 vCPU-hours."]}}